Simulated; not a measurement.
{"formula": "YMn2GeN", "space_group": "Cmcm", "property": "magnetic moments under pressure", "method": {"name": "r²SCAN, from cells of slightly less and more volume with the shape and atoms relaxed, at 0 K", "program": "dft", "known_error": "In our tests of r²SCAN on three strongly magnetic metals, the net moment's fall with pressure was within 12% of the measured one in two of them, but three times too small in YFe₂, and in 29 crystals whose d ln m/d ln V was 1 or more, another meta-GGA found no magnetic order in half, and typically differed by a factor of two in the rest."}, "notes": ["r²SCAN can give V, Cr or Mn moments that are too large, or that the real metal lacks, and may then make it far too soft. In one test, on ten metals in which a third or more of the atoms were of those elements and had at least 1 μB, three bulk moduli were 24 to 43% below the measured ones, and the rest within 18%.", "The remaining notes are on the crystal's structure and ground state.", "r²SCAN can give a metal moments that are too large, or that the real one lacks, and can choose the wrong order."], "values": {"log_moment_slope_with_log_volume": 1.06, "hydrostatic_bulk_modulus_GPa": 101}, "structure": {"cell": {"a": 3.611, "b": 11.327, "c": 7.35}, "sites": [["Y", "4c", 0, 0.4654, 0.25], ["Mn", "8f", 0, 0.1622, 0.0506], ["Ge", "4c", 0, 0.7379, 0.25], ["N", "4a", 0, 0, 0]], "relaxed_in": "r²SCAN", "starting_structure": "a calculated one from the Alexandria database"}, "ground_state": {"method": "r²SCAN", "program": "dft", "energy_above_hull_meV_per_atom": 37, "magnetic_order": "antiferromagnetic"}, "notes_on_the_results": {"notes": ["With 2% less and more volume (steps of 0.02 in ln V), and the shape and atoms relaxed, in the same magnetic order, the pressure changes by +2.13 and −1.92 GPa, which is a bulk modulus of 101 GPa. Each 1% of volume changes a by 0.30%, b by 0.40% and c by 0.30%.", "The integral of the spin density's size, which is 1.47 μB per atom, changes by −2.15% when squeezed and by +2.09% when stretched, so d ln m/d ln V is 1.06."]}, "run_times": {"this_property": ["r²SCAN relaxation in a fixed cell, 8 runs (10 atoms, 600 k-points, spin-polarised): from 22 s (2 steps) to 2.0 min (3 steps) on 16 vCPUs, summing to 9.4 min."]}}